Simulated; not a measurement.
{"formula": "SrCrSi4O10", "space_group": "P4/ncc", "property": "band gap", "method": {"name": "HSE06, without phonons or spin–orbit coupling", "program": "dft", "known_error": "In our tests on 44 magnetic insulators of 3d metals, HSE06 missed the measured gap, mostly an edge of absorption, by 0.7 eV on average, and was usually too wide."}, "notes": ["Excitations within a partly filled d shell can absorb light far below this gap.", "The remaining notes are on the crystal's structure and ground state.", "r²SCAN+U can choose the wrong magnetic order, or give one to a crystal that really has none."], "caution": "The crystal's structure or ground state is in some doubt; see the notes after the results.", "values": {"band_gap_eV": 4.33, "gap_type": "direct", "valence_top_at": "Γ", "conduction_bottom_at": "Γ", "least_direct_gap_eV": 4.33, "sizes_of_the_largest_moments_within_atomic_spheres_μB": {"Cr": 3.04}}, "structure": {"origin_choice": 2, "cell": {"a": 7.469, "c": 15.612}, "sites": [["Sr", "4b", 0.75, 0.25, 0], ["Cr", "4c", 0.25, 0.25, 0.0859], ["Si", "16g", 0.0089, 0.0731, 0.3494], ["O", "8f", 0.5365, 0.4635, 0.25], ["O", "16g", 0.0018, 0.2114, 0.8685], ["O", "16g", 0.0105, 0.1318, 0.0858]], "relaxed_in": "r²SCAN+U (U = 1 eV on Cr)", "starting_structure": "a measured one from the Crystallography Open Database"}, "ground_state": {"method": "r²SCAN+U", "program": "dft", "energy_above_hull_meV_per_atom": 3, "band_gap_eV": 3.23, "magnetic_order": "antiferromagnetic", "kind_of_order_is_decided_in_this_method": false}, "notes_on_the_results": {"notes": ["The remaining notes are on the crystal's structure and ground state.", "The lowest calculated mixture of competing phases rests on the fitted energy of Cr, with which that metal's compounds are usually off by 0.1 eV for each of its atoms, and seldom by over 0.3. Alloys and other metal-rich compounds of Cr are left out in r²SCAN+U, and one of them might lower the mixture.", "The magnetic order is undecided, since the lowest states are too close to rank with confidence.", "The gap depends on the order: in r²SCAN+U and on the same k-points, another state, with a net moment of 2.0 μB per formula unit, has a gap that is 0.13 eV narrower."]}, "run_times": {"this_property": ["HSE06 single point with band energies (64 atoms, 8 k-points, bands at 3 k-points, spin-polarised): 2.8 min on 32 vCPUs (AMD EPYC)."]}}